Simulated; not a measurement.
{"step": "Ir(acac)(CO)2* + H* → Ir(CO)2* + Hacac*", "abbreviations": {"Hacac": "acetylacetone (enol), C5H8O2", "acac": "acetylacetonate, C5H7O2"}, "face": "Ir(100)", "about": "Part of a network of reactions for the thermal atomic layer deposition of Ir on itself. The slab was cut from the crystal at rev-vdW-DF2's lattice (a = 3.859 Å), and is 7.7 Å thick, with its lowest 60% of atoms held. In rev-vdW-DF2 its surface energy is 22% above that of the lowest face that was tried, (111). In rev-vdW-DF2's tests of this slab with Cl, CO and an adatom, a finer k-mesh than the energies' moved an energy of adsorption by up to 0.009 eV (0.5%), a wider cell (where the site was the same) by 0.02 eV (0.9%), and more held layers by 0.06 eV (3.3%), where the percentages are of those energies' mean size. This face is as it was cut. A real clean Ir(100) takes on a denser, nearly hexagonal top layer, which many adsorbates undo, and which wasn't calculated.", "method": "Plane-wave PAW DFT in our DFT code. rev-vdW-DF2 made the structures and vibrations, from starts that learned potentials proposed, and r²SCAN+rVV10, optB88-vdW and RPBE are single points on those structures. optB88-vdW is close kin to rev-vdW-DF2, so their agreement shows little, and RPBE has no dispersion, so it binds large fragments too weakly. A star marks what is adsorbed. Each fragment is alone in its cell on a clean face, where a film that grows is crowded and rough. Energies are electronic, with no zero-point energy unless they say so. The slab is Ir125, with its lowest 75 atoms held, in a cell of 1.86 nm² by 25 Å, with a dipole correction. Its k-mesh is 2×2 shifted for structures and 3×3 shifted for energies, which are extrapolated from a Gaussian smearing of 0.2 eV. Each energy had a search for lower electronic states. rev-vdW-DF2's also tested for a magnet, and the other methods have spin only where it found one. Wavenumbers are with the slab held still, so by the reduced mass the stretch of a bond to one of its atoms is too low, by up to about half where that atom is much the lighter. Reactants and products are each at their lowest found, and apart, from runs that aren't among those timed here. For a metal complex that any cycle doses, a whole silane, H2, O2, O3 and N2O, that is only among the forms in which it lands from the gas. Atoms count as bonded within 1.22 times the sum of their covalent radii plus 0.1 Å, and hollows of different stacking aren't told apart.", "search": "The learned potential PET-MAD began 64 scans, and refined the lowest, which it also tried at 24 other places. Another learned potential climbed from 32 copies of the lowest tops. DFT tried 2 of the lowest paths, and a lower one may exist. Moves between sites and conformers are taken to be faster than the step. One calculator jumped between all these structures, which is the likely cause of any warning on its trajectory's energy.", "known_errors": ["Against 15 barriers of small molecules on Ru, Rh, Ir and NiAl, derived from measurements (three are those of functionals that match molecular beams, one of them RPBE), the mean absolute error was 0.41 eV (46% of the mean size) in rev-vdW-DF2, 0.50 (55%) in r²SCAN+rVV10, 0.35 (39%) in optB88-vdW and 0.16 (18%) in RPBE. On average rev-vdW-DF2 put the 7 from the gas 0.56 eV (77%) too low, the 5 splittings on the surface 0.29 eV (31%) too low and the 3 recombinations 0.28 eV (22%) too high. In rev-vdW-DF2, 29 differences between them of over 0.2 eV (0.87 on average) were 58% off, and 86% had the right sign. So rev-vdW-DF2 missed our pass mark (0.2 eV and 25%, with differences under 50% off and 85% right in sign). RPBE met it. Trends between faces are barely tested. No measured case had a halogen, a precursor or a large ligand, or was on Mo or a silicide.", "In all 26 whole reactions that were checked against tabulated enthalpies (of metal halides, carbonyls and RuO₄), all four methods put the way from the gaseous precursor to the film too far uphill, by a mean 1.6 to 1.9 eV a molecule (47% to 57% of the mean size). Their spread doesn't show this error, and how it's shared among the steps is unknown.", "A random 162 steps were searched again on PET-MAD alone, about three times as hard and from another seed. In rev-vdW-DF2 its top was over 0.1 eV lower (about 14% of a typical barrier) in 24, and that much higher in 11. Only 10 of the lower ones were converged saddles that lead to the products, and those were at most 0.5 eV lower.", "As a test of the program alone, VASP made r²SCAN+rVV10 single points on the same structures for 1099 steps of smaller fragments without spin. Its barriers differed from our DFT code's by a mean 0.004 eV (0.6% of their mean size), and by at most 0.03."], "outcome": "The top is a saddle that was converged on DFT's forces, with a negative curvature along its mode. DFT relaxations from its two sides gave the structures before and after it. Those could stop at 0.05 eV/Å, so either may be a shelf and no true minimum. It's the highest point of a path of several stages, not all of which DFT followed.", "top_above_the_reactants_eV": {"rev-vdW-DF2": 0.91, "r²SCAN+rVV10": 1.05, "optB88-vdW": 0.93, "RPBE": 0.8, "range": "0.25 eV, 27% of their mean size (0.14 eV without RPBE)"}, "reaction_energy_eV": {"rev-vdW-DF2": -0.46, "r²SCAN+rVV10": -0.44, "optB88-vdW": -0.42, "RPBE": -0.55, "range": "0.13 eV, 28% of their mean size (0.04 eV without RPBE)", "signs": "agree"}, "rates": {"about": "By transition-state theory, at kT/h over the highest in free energy of the top and the two sides, with no tunnelling, diffusion or count of equivalent paths. Where two fragments meet, a constant is per site, and is to be multiplied by both coverages. The adsorbate's atoms vibrate harmonically on a rigid slab, with imaginary modes and those under 50 cm⁻¹ raised to that, which understates the entropy of what is loosely bound.", "°C": [200, 300, 400], "forward": {"rev-vdW-DF2_zero_point_change_to_the_top_eV": -0.06, "rev-vdW-DF2_prefactor_over_the_top_at_300_°C_per_s": "1.5e+13", "log10_rate_constant_per_s": {"rev-vdW-DF2": [4.1, 5.7, 6.9], "r²SCAN+rVV10": [2.5, 4.4, 5.8], "optB88-vdW": [3.8, 5.5, 6.7], "RPBE": [5.2, 6.7, 7.7], "range": [2.7, 2.3, 1.9], "range_without_RPBE": [1.6, 1.3, 1.1]}}, "backward": {"rev-vdW-DF2_zero_point_change_to_the_top_eV": -0.18, "rev-vdW-DF2_prefactor_over_the_top_at_300_°C_per_s": "2.2e+13", "log10_rate_constant_per_s": {"rev-vdW-DF2": [0.6, 2.9, 4.6], "r²SCAN+rVV10": [-0.8, 1.8, 3.6], "optB88-vdW": [0.8, 3.1, 4.7], "RPBE": [0.8, 3.1, 4.7], "range": [1.6, 1.3, 1.1], "range_without_RPBE": [1.6, 1.3, 1.1]}}}, "in_rev-vdW-DF2": {"apart": {"Ir(acac)(CO)2*": "Ir to 4 Ir; C to 1 Ir (×3); O to 1 Ir", "H*": "H to 2 Ir", "Ir(CO)2*": "Ir to 4 Ir", "Hacac*": "C to 1 Ir (×2); O to 1 Ir (×2); C to 2 Ir"}, "along_the_path": {"before": {"eV_against_the_top_on_the_structures_mesh": -0.81, "parting_Ir1–O15_Å": 2.27, "forming_O7–H20_Å": 2.58, "bonded": "Ir to 4 Ir; C to 1 Ir (×3); O to 1 Ir; H to 2 Ir"}, "top": {"eV_against_the_top_on_the_structures_mesh": 0.0, "parting_Ir1–O15_Å": 2.27, "forming_O7–H20_Å": 1.33, "bonded": "Ir to 4 Ir; C to 1 Ir (×3); O to 1 Ir; H to 1 Ir"}, "after": {"eV_against_the_top_on_the_structures_mesh": -0.33, "parting_Ir1–O15_Å": 2.28, "forming_O7–H20_Å": 1.0, "bonded": "Ir to 4 Ir; C to 1 Ir (×3); C to 2 Ir; O to 1 Ir"}}, "at_the_top": {"bonds_to_the_slab_Å": {"Ir1–Ir(s)": [2.71, 2.72, 2.74, 2.74], "C8–Ir(s)": [2.19], "C10–Ir(s)": [2.16], "O15–Ir(s)": [2.07], "C18–Ir(s)": [2.0], "H20–Ir(s)": [1.79]}, "own_bonds_Å": {"C2–C6": 1.5, "C6–O7": 1.26, "C6–C8": 1.47, "C8–C10": 1.53, "C10–C11": 1.52, "Ir1–O15": 2.27, "C10–O15": 1.42, "Ir1–C16": 1.87, "C16–O17": 1.15, "Ir1–C18": 2.03, "C18–O19": 1.18}, "bader_charge_e": -0.25, "bader_charges_e": {"Ir1": 0.47, "C2": 0.01, "C6": 0.81, "O7": -1.05, "C8": -0.12, "C10": 0.39, "C11": 0.03, "O15": -0.94, "C16": 0.97, "O17": -1.09, "C18": 0.82, "O19": -1.07}, "work_function_eV": {"clean": 5.81, "with_it": 5.33}, "d_band_centre_of_the_bonded_atoms_when_clean_eV": -2.03, "largest_move_of_a_slab_atom_Å": 0.16, "wavenumbers_cm-1": "799i 46 53 54 68 82 91 99 110 119 131 154 181 210 226 252 281 297 351 374 386 404 421 437 467 491 513 521 534 603 648 708 734 834 906 962 979 989 1003 1009 1056 1105 1197 1331 1342 1351 1400 1410 1419 1421 1541 1799 2004 2908 2937 2987 2993 2997 3030 3059", "structure_Å": "Ir1 0.00 0.00 1.94; C2 -4.30 -2.41 3.78; H3 -3.83 -3.35 4.09; H4 -5.24 -2.61 3.24; H5 -4.55 -1.81 4.67; C6 -3.37 -1.62 2.90; O7 -2.14 -1.93 2.94; C8 -3.94 -0.54 2.10; H9 -5.00 -0.43 2.37; C10 -3.38 0.88 2.04; C11 -3.97 1.81 3.09; H12 -3.64 2.85 2.91; H13 -3.61 1.50 4.09; H14 -5.06 1.78 3.07; O15 -1.98 1.10 2.01; C16 0.81 1.01 3.29; O17 1.33 1.65 4.09; C18 1.38 -1.47 2.13; O19 1.86 -2.03 3.05; H20 -1.59 -1.61 1.77; Ir(s) -1.35 -1.39 0.00; Ir(s) -1.37 1.41 0.05; Ir(s) 1.44 -1.42 0.13; Ir(s) 1.41 1.41 0.05; Ir(s) -4.07 -1.35 0.07; Ir(s) -4.07 1.37 0.05"}}, "notes": ["Whatever has over nine atoms other than H is in a wider cell than the rest. Each energy is taken against its own cell's clean slab."], "run_times": ["a search for a fragment's poses with the learned potential PET-MAD (144 atoms): 3,476 s on 16 vCPUs (AMD EPYC).", "a search for a step's saddles with the learned potential PET-MAD (145 atoms): 7,962 s on 16 vCPUs (AMD EPYC).", "rev-vdW-DF2 search for a saddle and its ends in our DFT code, with the learned potential PET-MAD choosing the steps (145 atoms): 4,162 s on 16 vCPUs (Intel Xeon).", "rev-vdW-DF2 relaxation of a slab in our DFT code (125 atoms): 186 s on 16 vCPUs (Intel Xeon).", "a run of our DFT code that needed more memory, 2 runs (125 to 145 atoms): 450 to 990 s each on 16 vCPUs (Intel Xeon).", "rev-vdW-DF2 single point on a slab in our DFT code, with a search for lower electronic states, 2 runs (125 to 145 atoms): 863 to 1,101 s each on 32 vCPUs (Intel Xeon).", "r²SCAN+rVV10 single point on a slab in our DFT code, with a search for lower electronic states, 2 runs (125 to 145 atoms): 405 to 537 s each on 16 vCPUs (AMD EPYC).", "optB88-vdW single point on a slab in our DFT code, with a search for lower electronic states, 2 runs (125 to 145 atoms): 155 to 189 s each on 16 vCPUs (AMD EPYC).", "RPBE single point on a slab in our DFT code, with a search for lower electronic states, 2 runs (125 to 145 atoms): 212 to 231 s each on 16 vCPUs (AMD EPYC, Intel Xeon).", "rev-vdW-DF2 single point on a slab in our DFT code, with a search for lower electronic states (125 atoms): 291 s on 16 vCPUs (Intel Xeon).", "searches for saddles and their ends with a learned potential, and not DFT (145 atoms): 29 s on one shared H100.", "rev-vdW-DF2 force constants of an adsorbate by finite differences in our DFT code, 4 runs (145 atoms): 1,967 to 2,789 s each on 16 vCPUs (Intel Xeon)."]}